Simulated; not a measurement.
{"series": "Core levels after a step on Si(111), with one H on each top Si atom: HfL₄ binds at Si–H and loses L as HL", "what_changes": "the ligand L", "about": "These values are gathered from the members' own records, and the series may have further members that aren't given here. A pair of members is compared in the methods that have both. The methods disagree on it if two put it in opposite orders, each by more than any stated margin, and it's otherwise too close to tell if one is within that margin. Signs are counted likewise. A percentage is null where the mean size is within the margin. Agreement between methods doesn't show that they're right.", "quantities": [{"quantity": "Hf 4f7/2 binding energy from the clean face's vacuum level, in eV", "methods_and_checks": ["Plane-wave PAW DFT in VASP 6.6.1, as the difference of total energies with and without a core hole, corrected on a surface for the hole's periodic images. Each functional takes the same structure, which r²SCAN+rVV10 in our DFT code relaxed, mostly from a learned potential's proposal. Each element's binding energies are tied to one measured line, so the functionals' agreement on their size shows little, and it's their changes between members that test them. The runs have a frozen core, and on our test molecules r²SCAN's 2p shifts of Al, Si, P and S were on average 6 to 7% larger than all-electron PySCF's, by up to 0.6 eV, and some metals' were off by as large a share or more. A small shift whose initial- and final-state parts nearly cancel can be off by a larger one. A member with unlike atoms of an element gives the sort that its note names. Unless the quantity names an element, that atom can be of another element from one member to the next, as the one that binds comes first. Outside metals each face has its own zero, its vacuum level, so a change of binding energy between faces includes that of their potentials, and spectra wouldn't show it as it stands. Members can differ in their site and coverage, and their own records have the known errors."], "members": [{"member": "Cl", "note": "4f7/2 of Hf in Cl3Hf, bonded to 3 Cl, and to Si of the surface; its own record has a doubt; its sort is unchecked against measurements. Its energy was slow to settle, probably as electrons drifted into a level that the hole pulls down, so every functional's value may include some or all of that transfer.", "r²SCAN": 21.78, "HSE06": 21.8, "PBEsol": 21.45}, {"member": "NEtMe", "note": "4f7/2 of Hf in C9H24HfN3, bonded to 3 N, and to Si of the surface; its sort is unchecked against measurements", "r²SCAN": 20.3, "HSE06": 20.24, "PBEsol": 20.04}], "agreement": {"margin": 0.1, "all methods": {"on_each_member's_sign": {"agree": 2, "disagree": 0}, "on_each_pair's_order": {"agree": 1, "disagree": 0}}, "HSE06 against r²SCAN": {"on_each_member's_sign": {"agree": 2, "disagree": 0}, "on_each_pair's_order": {"agree": 1, "disagree": 0}, "mean_difference": -0.02, "mean_absolute_difference_as_percent_of_the_mean_size": 0.2, "mean_absolute_difference_in_changes_between_members_as_percent_of_their_mean_size": 5.4}, "PBEsol against r²SCAN": {"on_each_member's_sign": {"agree": 2, "disagree": 0}, "on_each_pair's_order": {"agree": 1, "disagree": 0}, "mean_difference": -0.295, "mean_absolute_difference_as_percent_of_the_mean_size": 1.4, "mean_absolute_difference_in_changes_between_members_as_percent_of_their_mean_size": 4.7}}}, {"quantity": "shift from the substrate's own line, of a surface atom that the species has changed, in eV", "methods_and_checks": ["Plane-wave PAW DFT in VASP 6.6.1, as the difference of total energies with and without a core hole, corrected on a surface for the hole's periodic images. Each functional takes the same structure, which r²SCAN+rVV10 in our DFT code relaxed, mostly from a learned potential's proposal. Each element's binding energies are tied to one measured line, so the functionals' agreement on their size shows little, and it's their changes between members that test them. The runs have a frozen core, and on our test molecules r²SCAN's 2p shifts of Al, Si, P and S were on average 6 to 7% larger than all-electron PySCF's, by up to 0.6 eV, and some metals' were off by as large a share or more. A small shift whose initial- and final-state parts nearly cancel can be off by a larger one. A member with unlike atoms of an element gives the sort that its note names. Unless the quantity names an element, that atom can be of another element from one member to the next, as the one that binds comes first. Outside metals each face has its own zero, its vacuum level, so a change of binding energy between faces includes that of their potentials, and spectra wouldn't show it as it stands. Members can differ in their site and coverage, and their own records have the known errors."], "members": [{"member": "Cl", "note": "2p3/2 of surface Si bonded to 3 Si, and to Hf of the species; its sort is unchecked against measurements", "r²SCAN": -0.24, "HSE06": -0.21, "PBEsol": -0.2}, {"member": "NEtMe", "note": "2p3/2 of surface Si bonded to 3 Si, and to Hf of the species; its sort is unchecked against measurements", "r²SCAN": -0.39, "HSE06": -0.35, "PBEsol": -0.34}], "agreement": {"margin": 0.1, "all methods": {"on_each_member's_sign": {"agree": 2, "disagree": 0}, "on_each_pair's_order": {"agree": 1, "disagree": 0}}, "HSE06 against r²SCAN": {"on_each_member's_sign": {"agree": 2, "disagree": 0}, "on_each_pair's_order": {"agree": 1, "disagree": 0}, "mean_difference": 0.035, "mean_absolute_difference_as_percent_of_the_mean_size": 11.1, "mean_absolute_difference_in_changes_between_members_as_percent_of_their_mean_size": 6.7}, "PBEsol against r²SCAN": {"on_each_member's_sign": {"agree": 2, "disagree": 0}, "on_each_pair's_order": {"agree": 1, "disagree": 0}, "mean_difference": 0.045, "mean_absolute_difference_as_percent_of_the_mean_size": 14.3, "mean_absolute_difference_in_changes_between_members_as_percent_of_their_mean_size": 6.7}}}]}